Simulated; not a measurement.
{"material": "amorphous SiO₂/largely crystalline HfO₂ with an oxide layer of 50% Li and 50% Ta", "family": "dipole layers between amorphous silica and largely crystalline hafnia", "design": {"dopant": "Li", "codopant": "Ta", "share": 50}, "added_cations_1e14_per_cm2": {"Li": 3.63, "Ta": 3.63}, "method": "Learned potentials made this structure. NEP89 quenched the two films, and PET-MAD relaxed them, and then, with every mass set to 25 u, melted the middle of the stack at 5000 K, held it at 3200 K for 4.5 ps, cooled it to 1400 K in 9 ps and then to 100 K, and relaxed it. r²SCAN at 500 eV (PAW, Γ point, dipole correction) then relaxed it for up to 12 steps, towards 0.12 eV/Å. Atoms tagged 0 stayed where the potentials put them, and those tagged 2 moved as one body. The undoped stacks' and crystalline oxides' values were calculated beforehand in the DFT code, with the same PAW files. A threshold shift is the vacuum step of a blank, which is the same stack with a layer of HfO₂, less this stack's.", "check_against_measurements": "This method missed its check: for six elements, differences between mean shifts were 0.32 V off, where 0.25 was allowed and predicting no change gives 0.44. That supports a large change's direction, and not its size. The other quantities are unchecked. No measured shift was compared for Li.", "limits": "There is no silicon channel, gate metal or fixed charge, and the layer was put at the interface by hand. The potentials have no explicit long-range electrostatics. PET-MAD's energies favour large dipoles more than r²SCAN's do, so it probably exaggerates differences between layers. The slab's free faces can set its gap. The melt's height is fixed by an assumed volume for each oxide, which the added thickness mostly repeats.", "note": "This is one small glass. Its step scatters from glass to glass by 0.6 to 1.2 V, depending on the layer, so only the mean of many is a prediction. A state's shares are as the DFT code divides it among the atoms, and another division would give other shares.", "zero_of_the_shifts": "The blank only adds HfO₂ to HfO₂, which should shift nothing, yet its vacuum step lies 0.26 ± 0.05 V from that of the stack with no layer, for an unknown cause. So the zero of these shifts is unsure by about that much, and those from the blank were mostly more negative than the measured ones.", "threshold_shift_of_all_cells_V": {"mean": -0.584, "standard_error": 0.069, "cells": 128, "mean_from_the_stack_with_no_layer": -0.319}, "r2SCAN": {"vacuum_step_hafnia_less_silica_eV": -1.489, "slab_gap_eV": 3.846, "highest_filled_state_shares": {"O": 0.92, "Si": 0.06, "Hf": 0.0, "Li": 0.02, "Ta": 0.0}, "lowest_empty_state_shares": {"O": 0.34, "Si": 0.01, "Hf": 0.05, "Li": 0.0, "Ta": 0.6}, "threshold_shift_V": -0.335, "largest_force_left_eV_per_angstrom": 0.075, "dopants": {"Li": {"effective_coordination_number": 2.8, "oxygen_bond_angstrom": 1.972, "share_of_its_oxygens_on_Si": 0.58, "share_of_its_oxygens_on_Hf": 0.58}, "Ta": {"effective_coordination_number": 4.79, "oxygen_bond_angstrom": 1.927, "share_of_its_oxygens_on_Si": 0.41, "share_of_its_oxygens_on_Hf": 0.41}}, "Si_O_Si_bridges": 41, "oxygens_on_one_Si": 15, "O_O_bonds": 0}, "structure_from_the_learned_potentials": {"cell_angstrom": [10.5, 10.5, 29.0], "elements": "O Si O O O O O O Si Si O O O Si O O O Si O O Si O O O Si Si O Si Si Si Si O O O O O O Si Si O Si O Si O O O O O Si Si O O O Si O O O Si O O Si O Si O O Si Si O O O O O Hf O O O Hf O O O O O O O O O Hf O Hf O O O O O O O Hf O O O O O Hf O Hf O O O Hf O Hf Hf Hf O O O Hf O Hf Hf O O O Hf Hf O Hf O Hf O O Hf O O O Hf O Hf Hf Hf O Hf O O Li O Li Ta Ta O Ta Li O O O O O O O O O Ta O Li", "tags": "11000011000111110101000110110001100010001001010111000100100101010110100021211122221122221212212211122111121222221212111121122122212211111212211111111111111111111111", "positions_angstrom": [[8.946, 3.4, 12.272], [0.642, 1.336, 9.454], [7.84, 9.416, 5.889], [8.157, 5.403, 7.678], [1.144, 0.239, 6.136], [3.814, 4.537, 5.876], [6.316, 9.074, 10.869], [6.529, 0.937, 9.993], [5.002, 1.686, 6.411], [2.759, 5.348, 6.839], [5.724, 2.92, 5.666], [7.101, 2.781, 13.913], [4.117, 10.159, 9.905], [2.943, 10.437, 11.035], [3.902, 4.279, 12.233], [7.258, 10.424, 13.259], [7.448, 3.324, 9.187], [7.688, 4.04, 13.097], [1.737, 1.59, 8.258], [3.579, 0.698, 12.312], [8.158, 5.497, 6.051], [0.932, 2.723, 5.938], [3.029, 6.828, 6.258], [9.339, 4.86, 10.084], [0.763, 8.224, 11.597], [9.995, 9.21, 8.941], [10.144, 8.553, 10.408], [9.986, 3.729, 11.101], [6.322, 9.556, 6.455], [4.019, 7.942, 6.873], [8.679, 4.283, 8.729], [5.244, 5.726, 10.259], [1.798, 5.211, 13.786], [1.177, 5.092, 6.738], [6.14, 9.698, 8.073], [0.122, 8.522, 5.893], [5.016, 9.132, 13.238], [4.744, 5.787, 8.735], [5.435, 4.437, 6.12], [9.903, 0.354, 8.991], [5.136, 4.377, 11.312], [5.652, 0.36, 5.795], [0.051, 3.935, 6.516], [1.477, 6.744, 11.462], [9.838, 3.474, 7.91], [5.119, 3.128, 10.257], [8.956, 8.503, 7.929], [1.726, 0.91, 10.578], [10.474, 7.985, 16.39], [6.164, 2.357, 9.315], [4.578, 7.365, 8.31], [5.369, 8.294, 6.041], [9.338, 4.465, 5.562], [6.508, 9.179, 12.546], [8.583, 6.984, 5.651], [2.973, 9.179, 6.782], [10.255, 2.436, 10.202], [1.333, 9.26, 6.74], [5.412, 1.902, 7.957], [1.005, 4.098, 11.584], [9.041, 8.372, 6.307], [9.352, 1.008, 14.886], [1.845, 1.586, 6.638], [7.333, 7.787, 12.773], [5.596, 4.886, 7.682], [1.024, 5.519, 12.4], [5.748, 10.049, 9.661], [3.397, 1.702, 6.229], [2.124, 9.122, 11.493], [3.217, 5.222, 8.422], [0.969, 8.95, 8.296], [6.674, 5.241, 5.421], [6.456, 7.8, 23.152], [1.226, 2.531, 19.598], [10.412, 6.062, 23.526], [1.255, 9.645, 19.166], [7.95, 9.387, 17.923], [9.249, 2.608, 19.938], [2.354, 9.558, 23.573], [5.159, 9.549, 23.522], [2.672, 4.303, 21.749], [10.453, 4.314, 21.562], [4.036, 9.538, 19.995], [6.379, 2.288, 19.324], [2.354, 6.052, 23.567], [7.928, 0.804, 21.761], [6.454, 0.801, 23.149], [7.6, 9.554, 23.579], [0.104, 4.389, 19.392], [10.459, 0.805, 21.566], [6.925, 7.611, 18.346], [10.404, 2.565, 23.516], [2.678, 0.803, 21.758], [1.505, 4.347, 17.67], [5.209, 7.795, 21.564], [7.931, 7.808, 21.768], [2.509, 9.454, 17.434], [3.441, 9.455, 15.655], [5.241, 1.016, 14.818], [5.202, 4.3, 21.556], [2.348, 2.557, 23.568], [2.034, 0.768, 14.409], [5.04, 0.757, 19.47], [9.284, 9.484, 19.91], [2.633, 2.572, 18.24], [10.461, 7.819, 21.573], [8.973, 0.796, 18.057], [7.925, 4.309, 21.756], [3.792, 6.052, 22.039], [7.595, 2.554, 23.567], [9.043, 6.058, 22.052], [1.204, 4.306, 23.146], [2.902, 6.045, 18.13], [5.208, 0.796, 21.561], [1.474, 6.08, 19.597], [5.157, 6.045, 23.518], [5.306, 7.991, 19.394], [9.983, 5.766, 12.756], [0.213, 7.796, 19.472], [8.957, 7.136, 13.785], [5.153, 2.553, 23.515], [2.945, 5.713, 16.099], [1.218, 1.201, 17.367], [1.21, 7.808, 23.156], [1.205, 0.807, 23.15], [4.395, 6.066, 19.755], [3.794, 9.553, 22.044], [7.6, 6.051, 23.577], [9.038, 2.558, 22.042], [6.903, 4.59, 18.394], [10.41, 9.566, 23.537], [3.789, 2.554, 22.038], [7.345, 2.371, 16.385], [9.413, 4.198, 17.845], [6.431, 9.889, 19.143], [8.034, 2.802, 18.192], [7.925, 5.239, 14.181], [6.45, 4.302, 23.144], [10.466, 0.764, 19.398], [9.047, 9.558, 22.056], [2.679, 7.806, 21.761], [5.355, 4.13, 19.436], [3.905, 2.527, 19.926], [9.408, 6.109, 19.903], [8.096, 6.065, 18.414], [3.856, 7.912, 17.977], [7.073, 4.044, 15.523], [1.368, 4.945, 15.595], [3.944, 10.455, 14.146], [10.413, 8.336, 12.95], [7.344, 1.041, 14.916], [2.76, 2.879, 12.03], [3.687, 0.786, 17.938], [0.86, 3.043, 15.398], [9.538, 7.992, 17.8], [1.389, 7.588, 17.519], [3.974, 4.167, 17.996], [0.739, 9.492, 16.176], [7.218, 10.171, 16.24], [9.133, 8.22, 15.426], [0.158, 6.395, 15.702], [0.614, 1.134, 15.513], [6.622, 4.636, 11.984], [6.686, 6.71, 11.273]]}, "structure_after_r2SCAN": {"cell_angstrom": [10.5, 10.5, 29.0], "elements": "O Si O O O O O O Si Si O O O Si O O O Si O O Si O O O Si Si O Si Si Si Si O O O O O O Si Si O Si O Si O O O O O Si Si O O O Si O O O Si O O Si O Si O O Si Si O O O O O Hf O O O Hf O O O O O O O O O Hf O Hf O O O O O O O Hf O O O O O Hf O Hf O O O Hf O Hf Hf Hf O O O Hf O Hf Hf O O O Hf Hf O Hf O Hf O O Hf O O O Hf O Hf Hf Hf O Hf O O Li O Li Ta Ta O Ta Li O O O O O O O O O Ta O Li", "tags": "11000011000111110101000110110001100010001001010111000100100101010110100021211122221122221212212211122111121222221212111121122122212211111212211111111111111111111111", "positions_angstrom": [[8.987, 3.393, 12.262], [0.643, 1.333, 9.451], [7.84, 9.416, 5.889], [8.157, 5.403, 7.678], [1.144, 0.239, 6.136], [3.814, 4.537, 5.876], [6.341, 9.071, 10.84], [6.535, 0.937, 9.989], [5.002, 1.686, 6.411], [2.759, 5.348, 6.839], [5.724, 2.92, 5.666], [7.084, 2.796, 13.84], [4.125, 10.156, 9.88], [2.959, 10.444, 11.009], [3.947, 4.284, 12.256], [7.292, 10.429, 13.195], [7.448, 3.324, 9.187], [7.722, 4.046, 13.055], [1.737, 1.59, 8.258], [3.619, 0.73, 12.258], [8.158, 5.497, 6.051], [0.932, 2.723, 5.938], [3.029, 6.828, 6.258], [9.348, 4.864, 10.076], [0.794, 8.238, 11.581], [9.995, 9.21, 8.941], [10.161, 8.57, 10.412], [10.014, 3.74, 11.084], [6.322, 9.556, 6.455], [4.019, 7.942, 6.873], [8.679, 4.283, 8.729], [5.244, 5.719, 10.256], [1.824, 5.252, 13.721], [1.177, 5.092, 6.738], [6.14, 9.698, 8.073], [0.122, 8.522, 5.893], [5.052, 9.131, 13.191], [4.744, 5.787, 8.735], [5.435, 4.437, 6.12], [9.903, 0.354, 8.991], [5.161, 4.372, 11.305], [5.652, 0.36, 5.795], [0.051, 3.935, 6.516], [1.498, 6.76, 11.392], [9.838, 3.474, 7.91], [5.122, 3.123, 10.255], [8.956, 8.503, 7.929], [1.724, 0.894, 10.567], [10.488, 8.028, 16.317], [6.166, 2.353, 9.312], [4.578, 7.365, 8.31], [5.369, 8.294, 6.041], [9.338, 4.465, 5.562], [6.545, 9.172, 12.503], [8.583, 6.984, 5.651], [2.973, 9.179, 6.782], [10.27, 2.441, 10.195], [1.333, 9.26, 6.74], [5.412, 1.902, 7.957], [1.041, 4.112, 11.538], [9.041, 8.372, 6.307], [9.361, 1.064, 14.82], [1.845, 1.586, 6.638], [7.368, 7.779, 12.743], [5.596, 4.886, 7.682], [1.05, 5.542, 12.336], [5.756, 10.049, 9.651], [3.397, 1.702, 6.229], [2.16, 9.132, 11.511], [3.217, 5.222, 8.422], [0.969, 8.95, 8.296], [6.674, 5.241, 5.421], [6.483, 7.858, 23.057], [1.247, 2.584, 19.515], [10.439, 6.119, 23.431], [1.273, 9.692, 19.094], [7.972, 9.422, 17.829], [9.264, 2.663, 19.838], [2.381, 9.615, 23.478], [5.186, 9.607, 23.427], [2.7, 4.36, 21.654], [10.48, 4.371, 21.468], [4.056, 9.599, 19.905], [6.39, 2.342, 19.231], [2.382, 6.11, 23.472], [7.956, 0.861, 21.666], [6.482, 0.858, 23.054], [7.628, 9.612, 23.484], [0.107, 4.445, 19.294], [10.486, 0.862, 21.471], [6.953, 7.649, 18.278], [10.432, 2.623, 23.422], [2.705, 0.86, 21.663], [1.503, 4.422, 17.611], [5.236, 7.852, 21.469], [7.958, 7.865, 21.673], [2.533, 9.508, 17.354], [3.452, 9.463, 15.582], [5.26, 1.022, 14.738], [5.229, 4.357, 21.461], [2.376, 2.614, 23.473], [2.059, 0.797, 14.349], [5.048, 0.813, 19.37], [9.295, 9.542, 19.818], [2.632, 2.63, 18.15], [10.488, 7.876, 21.478], [8.987, 0.839, 17.965], [7.952, 4.366, 21.661], [3.82, 6.109, 21.944], [7.623, 2.612, 23.472], [9.07, 6.115, 21.957], [1.232, 4.364, 23.051], [2.922, 6.101, 18.052], [5.235, 0.854, 21.466], [1.503, 6.145, 19.526], [5.185, 6.103, 23.423], [5.328, 8.052, 19.301], [10.004, 5.776, 12.682], [0.242, 7.847, 19.389], [8.994, 7.133, 13.762], [5.181, 2.61, 23.42], [2.951, 5.759, 16.026], [1.214, 1.237, 17.302], [1.238, 7.865, 23.061], [1.232, 0.864, 23.056], [4.418, 6.121, 19.662], [3.821, 9.611, 21.95], [7.628, 6.108, 23.482], [9.065, 2.615, 21.948], [6.904, 4.637, 18.286], [10.438, 9.623, 23.442], [3.816, 2.611, 21.943], [7.324, 2.393, 16.308], [9.419, 4.245, 17.749], [6.427, 9.944, 19.001], [8.038, 2.845, 18.098], [7.959, 5.238, 14.144], [6.478, 4.359, 23.049], [10.482, 0.814, 19.297], [9.074, 9.615, 21.962], [2.706, 7.863, 21.666], [5.367, 4.184, 19.333], [3.915, 2.581, 19.825], [9.422, 6.16, 19.808], [8.119, 6.102, 18.289], [3.872, 7.969, 17.897], [6.995, 4.063, 15.446], [1.384, 4.989, 15.521], [3.97, 10.452, 14.076], [10.466, 8.326, 12.951], [7.36, 1.062, 14.84], [2.793, 2.89, 12.039], [3.686, 0.837, 17.846], [0.925, 3.072, 15.35], [9.562, 8.026, 17.73], [1.405, 7.638, 17.433], [3.981, 4.215, 17.903], [0.743, 9.543, 16.107], [7.232, 10.193, 16.151], [9.128, 8.264, 15.375], [0.164, 6.444, 15.612], [0.632, 1.158, 15.443], [6.666, 4.65, 11.937], [6.704, 6.634, 11.316]]}, "run_times": ["melt and quench of 2 cells with the learned potential PET-MAD, 64 runs (164 atoms): 1,994 to 6,087 s each on 4 vCPUs (AMD EPYC, Intel Xeon).", "r²SCAN relaxation, 128 runs (164 atoms): 133 to 857 s each on 16 vCPUs (AMD EPYC, Intel Xeon).", "HSE06 single point, 4 runs (164 atoms): 592 to 781 s each on 16 vCPUs (AMD EPYC, Intel Xeon)."]}